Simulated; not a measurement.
{"formula": "YCuO2", "space_group": "P6_3/mmc", "property": "vacancy", "of": {"defect": "Y vacancy", "charge": 0}, "method": {"name": "r²SCAN supercell, relaxed in a fixed cell", "program": "dft", "known_error": "In 25 pure metals the vacancy's energy was 0.3 eV from the measured one on average and up to 1.1 eV off, and five vacancies other than O's in compounds with a gap were 0.2 to 1.1 eV too low; no alloy or metallic compound was checked, and of magnetic compounds only two oxides, whose O vacancies were 0.3 and 0.9 eV too high."}, "notes": ["It is in a supercell of 72 atoms that repeats every 10.6 Å.", "In the compound the chemical potential of Y is at most its element's, and wherever it is lower, the vacancy costs less by as much.", "Only the neutral defect was calculated, though in a crystal with a gap a charged one may cost less.", "The remaining notes are on the crystal's structure and ground state.", "r²SCAN binds monovalent Cu in oxides too weakly against divalent Cu and the metal, by about 0.1 eV for each Cu atom in our test against measurement. So it makes Cu₂O unstable against CuO and Cu, though the real one is stable.", "r²SCAN puts Cu's and Ag's filled d levels too high, so such a compound's gap is typically 0.8 to 1.5 eV too narrow, and can close."], "caution": "Some of these results are doubtful; see the notes after them.", "values": {"formation_energy_with_its_atom_put_in_its_element_eV": 11.42, "the_same_with_no_atom_moved_eV": 13.0, "element_as": "hcp Y (space group P6_3/mmc, ferromagnetic in r²SCAN, unlike the real metal; the moments lower that metal by about 40 meV per Y atom)", "change_of_net_moment_muB": 3.0}, "structure": {"cell": {"a": 3.533, "c": 11.329}, "sites": [["Y", "2a", 0, 0, 0], ["Cu", "2c", "1/3", "2/3", 0.25], ["O", "4f", "1/3", "2/3", 0.0904]], "relaxed_in": "r²SCAN", "starting_structure": "a calculated one from the Materials Project"}, "ground_state": {"method": "r²SCAN", "program": "dft", "energy_above_hull_meV_per_atom": 20, "magnetic_order": "none"}, "notes_on_the_results": {"notes": ["Relaxing moves the nearest atoms: 6 O by 0.34 Å outwards.", "The crystal's gap in r²SCAN is 2.96 eV, and the vacancy leaves 3.0 empty states about 0.2 eV above the valence band.", "Many real oxides, nitrides and halides trap a hole on one or two anions beside a cation's vacancy, and a functional without exact exchange tends to spread it. So such a vacancy's empty levels may lie much deeper in the gap, and nothing here shows that it is a shallow acceptor.", "A learned potential (PET-OMat) gave DFT its first guess, and found no other low minimum by pushing the atoms around this vacancy. From the undistorted crystal, DFT reached the same energy. Two further starting structures for DFT had a new bond between two of the vacancy's anions. Those gave no clearly lower form. Also relaxed: the same site from a starting structure with bonded anions, 2.40 eV higher (its largest move is O's 1.02 Å and its shortest new contact is O–O at 1.56 Å)."]}, "run_times": {"this_property": ["The learned potential PET-OMat, relaxations of a supercell with a vacancy (71 atoms, 1 defect position): 71 s on 16 vCPUs (AMD EPYC).", "r²SCAN relaxation in a fixed cell, 9 runs (2×2×2 k-mesh): from 24 s (72 atoms, 5 steps) to 95 s (71 atoms, 14 steps) on 16 vCPUs (AMD EPYC), summing to 7.5 min.", "r²SCAN single point, 16 runs (71 atoms, spin-polarised): from 29 s to 2.6 min (both of those: 2×2×2 k-mesh) on 16 vCPUs, summing to 19 min.", "r²SCAN single point, 2 runs (8 atoms): 6 s (72 k-points) and 8 s (243 k-points) on 4 vCPUs (AMD EPYC).", "Together these used 7.5 vCPU-hours.", "Its runs, timed or not, include those on the perfect crystal, but not any shared ones behind its element's energy."]}}